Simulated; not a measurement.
{"formula": "Ag2MgSiSe3S", "space_group": "Cm", "property": "spin–orbit splittings at the band edges", "method": {"name": "r²SCAN with spin–orbit coupling", "program": "dft", "known_error": "In our tests on 11 semiconductors with no atom heavier than tellurium, r²SCAN's split-off energies were typically 5% under the measured ones (in Carrier and Wei, arXiv:cond-mat/0403409), while its gaps are usually too narrow, and its spin splittings have had only one test against measurement (Sakano et al., arXiv:1205.3005)."}, "notes": ["The bands, and so the gap, were made self-consistent with spin–orbit coupling, with no atom moved.", "Coordinates of k are in the reciprocal axes of the conventional cell.", "The remaining notes are on the crystal's structure and ground state.", "r²SCAN puts Cu's and Ag's filled d levels too high, so such a compound's gap is typically 0.6 to 1.1 eV too narrow, and can close."], "values": {"r²SCAN_gap_without_the_coupling_eV": 1.36, "r²SCAN_gap_with_the_coupling_eV": 1.35, "valence_top_at": "near k = (1, 0, −0.46)", "conduction_bottom_at": "Γ", "valence_spin_splitting_meV": 8, "valence_spin_splitting_coefficient_α_eV_Å": 0.14, "conduction_spin_splitting_meV": 0, "conduction_spin_splitting_coefficient_α_eV_Å": 0.07}, "structure": {"cell": {"a": 7.998, "b": 8.095, "c": 7.183, "beta": 123.52}, "sites": [["Ag", "4b", 0, 0.2327, 0], ["Mg", "2a", 0.4898, 0, 0.482], ["Si", "2a", 1.0006, 0, 0.4858], ["Se", "2a", 0.6573, 0, 0.2548], ["Se", "4b", 0.1082, 0.2273, 0.7121], ["S", "2a", 0.1167, 0, 0.2787]], "relaxed_in": "r²SCAN", "starting_structure": "a calculated one from the Open Quantum Materials Database"}, "ground_state": {"method": "r²SCAN", "program": "dft", "energy_above_hull_meV_per_atom": 53, "magnetic_order": "none"}, "notes_on_the_results": {"notes": ["Without the coupling, neither edge is a threefold level that lies clear of the other bands, so no split-off energy is given.", "Spins at the valence edge: the band's two branches lie 7.5 meV apart. The edge lies 0.037 Å⁻¹ from the zone-boundary point k = (1, 0, −0.5), where time reversal makes them meet, and 2.8 meV higher than the band there. Near that point they part by 2αk, with a linear coefficient α of 0.14 eV Å roughly along [1 0 1] and next to nothing across it. The spins keep mostly to one axis, along [0 1 0]. Their component along it makes up 98% of their squared length, with each direction of k weighted by its splitting squared. By the same measure, Rashba's pattern makes up 64%.", "Spins at the conduction edge: the band's two branches lie within 1 meV of each other. Near Γ they part by 2αk, with a linear coefficient α of 0.07 eV Å roughly across [3 0 2] and next to nothing along it. The spins mix Rashba's pattern with Dresselhaus's. Their component along any one axis makes up at most 72% of their squared length, with each direction of k weighted by its splitting squared. By the same measure, Rashba's pattern makes up 39%."]}, "run_times": {"this_property": ["r²SCAN+SOC single point with band energies (8 atoms, 60 k-points, with a search for the band edges over many further k-points): 21 s on 16 vCPUs (AMD EPYC)."]}}